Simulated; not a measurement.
{"formula": "RbPaCl5", "space_group": "C2/c", "property": "refractive index and optical absorption", "method": {"name": "r²SCAN+rVV10 by independent particles, moved to HSE06's gap, without excitons, local fields, phonons or spin–orbit coupling", "program": "dft", "known_error": "We have no test on magnets, and in our tests on 54 other crystals with direct gaps over 1.2 eV, it missed the refractive index measured below the gap by 3% on average."}, "notes": ["Spin–orbit coupling, which is left out, splits a partly filled f shell, and may change the gap and this spectrum markedly.", "The onsets share the error of HSE06's gap. We have no test on such magnets, and in our tests on four magnetic dioxides of actinides HSE06 missed the measured gap by 0.3 eV on average.", "Coordinates of k are in the reciprocal axes of the conventional cell.", "The remaining notes are on the crystal's structure and ground state.", "Few compounds of Pa have been made, so a missing competing phase is likelier than usual.", "A partly filled 5f shell has several states in r²SCAN, and a calculation can end in one that is up to 0.1 eV per atom above the lowest, with another gap and another ranking of the magnetic orders.", "r²SCAN puts the filled 5f levels of protactinium too high and the empty ones too low, so the real gap may be much wider than r²SCAN's, as it was by 1.5 to 2 eV in our tests of three dioxides.", "With spin–orbit coupling a gap in r²SCAN+rVV10 is usually too narrow, so it needn't be nearer the real one than the gap without.", "r²SCAN+rVV10 can choose the wrong magnetic order, or give one to a crystal that really has none."], "caution": "Some of these results are doubtful; see the notes after them.", "structure": {"cell": {"a": 11.662, "b": 7.451, "c": 11.1, "beta": 114.2}, "sites": [["Rb", "4e", 0, 0.5025, 0.25], ["Pa", "4a", 0, 0, 0], ["Cl", "4e", 0, 0.0364, 0.25], ["Cl", "8f", 0.1185, 0.3064, 1.0396], ["Cl", "8f", 0.2055, 0.1783, 0.6205]], "relaxed_in": "r²SCAN+rVV10", "starting_structure": "a calculated one from the Alexandria database"}, "values": {"refractive_index_at_long_wavelengths": 1.69, "electronic_permittivity": 2.84, "refractive_index_at_589_nm": 1.71, "refractive_index_at_589_nm_by_polarisation": {"at 18° from c": 1.67, "along b": 1.73, "at 43° from a": 1.73}, "birefringence_at_long_wavelengths": 0.054, "birefringence_at_589_nm": 0.058, "abbe_number": 44, "onset_of_direct_absorption_at_1_per_μm_eV": 4.53, "onset_above_band_gap_eV": 1.24, "onset_of_direct_absorption_at_10_per_μm_eV": 6.62, "direct_absorption_at_589_nm_per_μm": 0, "efficiency_of_an_ideal_solar_cell_0.5_μm_thick_by_direct_absorption_percent": 0.3}, "ground_state": {"method": "r²SCAN+rVV10", "program": "dft", "energy_above_hull_meV_per_atom": 59, "magnetic_order": "antiferromagnetic", "kind_of_order_is_decided_in_this_method": false}, "notes_on_the_results": {"notes": ["Every transition is moved up by 2.15 eV, which makes the least direct gap 3.29 eV, as in HSE06. That is also its band gap.", "The transition across r²SCAN+rVV10's least direct gap, at the zone-boundary point k = (1, 0, −0.5), is forbidden or nearly so: its Kane energy 2|p|²/m is under 0.01 eV. No transition at that point up to 3.0 eV higher has a mean Kane energy of 1 eV.", "Direct absorption that is under 1 per μm, but can still matter in a thick piece, begins at the least direct gap of 3.29 eV.", "Some polarisation reaches 1 per μm at 3.80 eV, and each has done so by 5.21 eV. But they don't all reach it at once until 6.30 eV.", "Up to 10 eV, the mean ε₂, smoothed by 0.1 eV, has peaks of 0.22 at 5.3 eV, 1.7 at 6.9 eV and 4.1 at 9.0 eV.", "The shift exceeds the gap that it corrects, so the strength of the absorption near the edge is uncertain. Where that absorption is strong, the index is uncertain too, even at long wavelengths. In a magnet one shift for all transitions is crude, and those within an ion's own shell, which colour many such crystals, are missing. With Pa, spin–orbit coupling could lower the edge by anything from almost nothing to about 1.2 eV, and no value from this spectrum is corrected for that. If p, d or f levels of Pa form a band edge, spin–orbit coupling mixes them, which can brighten a weak or forbidden transition, though not one that parity forbids, and can shrink the spread between polarisations. r²SCAN+rVV10 misplaces the f levels of Pa, so the transitions from or to them are unreliable.", "The remaining notes are on the crystal's structure and ground state.", "The crystal's relaxation moved far from the starting structure.", "The ground state's moments on protactinium are the spins alone, without the orbital moments that spin–orbit coupling brings. The real moments on protactinium, and their order, may be quite different, or they may vanish.", "The magnetic order is undecided, since the lowest states are too close to rank with confidence.", "The gap depends on the order: in r²SCAN+rVV10 and on the same k-points, another state, with a net moment of 1.0 μB per formula unit, has a gap that is 0.14 eV narrower."]}, "run_times": {"this_property": ["HSE06 single point with band energies, 2 runs (14 atoms, 18 k-points, spin-polarised): 5.5 min (bands at 5 k-points) and 6.3 min (bands at 8 k-points) on 16 vCPUs (Intel Xeon).", "PBEsol+U single point, 2 runs (14 atoms, 9 k-points, spin-polarised): 23 to 37 s each on 4 vCPUs (Intel Xeon).", "PBEsol+U search for the lowest filling of the orbitals (14 atoms, 9 k-points, spin-polarised, light settings): 58 s on 4 vCPUs (Intel Xeon).", "r²SCAN+rVV10 single point with independent-particle optics, 2 runs (14 atoms, 96 k-points, spin-polarised): 1.7 min (1 k-point for the optics, 47 empty bands) and 16 min (101 empty bands, k·p interpolation between the k-points) on 16 vCPUs (Intel Xeon).", "Together these used 8.0 vCPU-hours."]}}